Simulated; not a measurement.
{"formula": "Y3AgGa", "space_group": "Cmcm", "property": "Bader charges", "method": {"name": "r²SCAN, with Bader's analysis of the density", "program": "our DFT code", "known_error": "In our tests on over 100 crystals, our DFT code's and VASP's mean charges of an element differed by 0.01 e in the median, and by about 0.3 e at most, in perchlorates, where our DFT code's match a calculation with all the electrons."}, "notes": ["Sites are numbered by element in the order of the structure's list, and are given only where an element's atoms differ by 0.05 e or more.", "A Bader charge is not an oxidation state: in a salt it's usually smaller, and in an alloy it also counts how the atoms share the space.", "Our own script averages the atoms' charges, and gives any maximum of the density on a bond between two like atoms of a non-metal or metalloid to those atoms.", "Electrons between the atoms, as in an electride, count as an atom's unless the density has a maximum there.", "The remaining notes are on the crystal's structure and ground state.", "r²SCAN can give a metal moments that are too large, or that the real one lacks, and can choose the wrong order."], "values": {"mean_charges_e": {"Y": 1.22, "Ag": -1.57, "Ga": -1.84}, "charges_of_unlike_sites_e": {"Y1": 1.03, "Y2": 1.56, "Y3": 1.06}, "mean_basin_volumes_Å3": {"Y": 20.8, "Ag": 30.6, "Ga": 32.3}, "electrons_outside_the_atoms_per_formula_unit": 0.24}, "structure": {"cell": {"a": 5.107, "b": 19.468, "c": 5.146}, "sites": [["Y", "4c", 0, 0.066, 0.25], ["Y", "4c", 0, 0.2496, 0.25], ["Y", "4c", 0, 0.4332, 0.25], ["Ag", "4c", 0, 0.6563, 0.25], ["Ga", "4c", 0, 0.8424, 0.25]], "relaxed_in": "r²SCAN", "starting_structure": "a calculated one from the Alexandria database"}, "ground_state": {"method": "r²SCAN", "program": "our DFT code", "energy_above_hull_meV_per_atom": 56, "magnetic_order": "antiferromagnetic"}, "notes_on_the_results": {"notes": ["The density has maxima away from the nuclei, whose 0.24 electrons per formula unit belong to no atom."]}, "run_times": {"this_property": ["Our DFT code, r²SCAN single point with Bader charges, 2 runs (20 atoms, 192 k-points, spin-polarised): 2.6 to 3.0 min each on 16 vCPUs (AMD EPYC)."]}}